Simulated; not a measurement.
{"formula": "NaNi2AtO6", "space_group": "R3", "property": "Bader charges", "method": {"name": "r²SCAN+U (U = 2.4 eV on Ni), with Bader's analysis of the density", "program": "our DFT code", "known_error": "In our tests on over 100 crystals, our DFT code's and VASP's mean charges of an element differed by 0.01 e in the median, and by about 0.3 e at most, in perchlorates, where our DFT code's match a calculation with all the electrons."}, "notes": ["A Bader charge is not an oxidation state: in a salt it's usually smaller, and in an alloy it also counts how the atoms share the space.", "Our own script averages the atoms' charges, and gives any maximum of the density on a bond between two like atoms of a non-metal or metalloid to those atoms.", "The values leave out spin–orbit coupling.", "The remaining notes are on the crystal's structure and ground state.", "Nearly all the compounds of At from which the hull is built are copies of like elements' compounds, so a missing competing phase is likelier than usual.", "Spin–orbit coupling, left out unless a result names it, is strong in At. In our r²SCAN tests it raised four astatides' formation energies by 0.2 eV per At atom, lowered KAtF₄'s by as much, and narrowed the astatides' gaps by up to 0.9 eV.", "In our tests on oxides of divalent Mn or Ni, the gap in r²SCAN with a U was mostly too narrow, by up to 1.8 eV.", "r²SCAN+U can choose the wrong magnetic order, or give one to a crystal that really has none."], "values": {"mean_charges_e": {"Na": 0.88, "Ni": 1.36, "At": 3.19, "O": -1.13}, "mean_basin_volumes_Å3": {"Na": 7.5, "Ni": 9.1, "At": 11.9, "O": 13.1}}, "structure": {"cell": {"a": 5.289, "c": 14.428}, "sites": [["Na", "3a", 0, 0, 0], ["Ni", "3a", 0, 0, 0.2061], ["Ni", "3a", 0, 0, 0.7151], ["At", "3a", 0, 0, 0.518], ["O", "9b", -0.0001, 0.3235, 0.1185], ["O", "9b", 0.0704, 0.7116, 0.2759]], "relaxed_in": "r²SCAN+U (U = 2.4 eV on Ni)", "starting_structure": "a guess, made by putting other elements into another crystal's structure, with its cell estimated from like compounds, by learned potentials and a fit to DFT's volumes"}, "ground_state": {"method": "r²SCAN+U", "program": "our DFT code", "energy_above_hull_meV_per_atom": 77, "magnetic_order": "ferrimagnetic"}, "notes_on_the_results": {"notes": ["The remaining notes are on the crystal's structure and ground state.", "Its opposed Ni moments are equal, as in an antiferromagnet, and it counts as ferrimagnetic only because no symmetry relates their sites."]}, "run_times": {"this_property": ["Our DFT code, r²SCAN+U single point with Bader charges (10 atoms, 7×7×7 k-mesh, spin-polarised): 81 s on 4 vCPUs (Intel Xeon)."]}}